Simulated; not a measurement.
{"material": "amorphous Sc₀.₆Zr₀.₄O₁.₇ on Si", "family": "amorphous insulators on silicon, germanium and other cubic channels", "design": {"channel": "Si", "host": "Sc", "guest": "Zr", "share": 0.4, "nitrogen": 0}, "what": "one periodic stack of amorphous Sc₀.₆Zr₀.₄O₁.₇ and Si(001), with two interfaces", "formula": "Sc26Zr17O89Si88", "method": "A stack is periodic, with two abrupt interfaces on Si(001), and has no native oxide, interlayer, hydrogen or fixed charge. The insulator has just enough extra anions to take the electrons of the faces' cut bonds. The insulator was melted and quenched between the faces by the learned potential PET-MAD, with every mass set to 25 u, under restraints that keep the channel whole, its back bonds free of anions, the anions apart and the film unpolarised. Then r²SCAN relaxed it for up to about eight steps at one k-point, with the channel's inner planes held, and lined up the two sides by the potentials at their atoms. The insulator's edges are medians over 6 cells of the glass alone, which PET-MAD quenched and r²SCAN relaxed. They are from PBE0 with 1/ε∞ of exact exchange, in one snapshot of PET-MAD's zero-point and 300 K vibrations. The channel's edges are HSE06's at r²SCAN's lattice, with the valence edge raised as spin–orbit coupling raises r²SCAN's. The code is our DFT code, but for the channel's lattice and spin–orbit shift and the glass's ε∞, which are VASP's.", "check_against_measurements": {"summary": "This method failed its check, against internal photoemission from one group on 12 channels and photoemission from seven groups on silicon. Between channels, a change in the insulator's conduction edge over the channel's valence edge was 0.68 eV off (root mean square), where 0.5 was allowed and predicting no change gives 0.70. A change of insulator was 0.69 eV off for electrons, against 0.64, and 0.87 for holes, against 0.92. Without silica, both were about twice as far off as predicting no change. Against internal photoemission, the conduction edges of insulators other than silica lay 0.5 eV too low on silicon, on average, and 0.5 eV too high on germanium. Barriers for holes were 0.7 eV too high on average, and Al₂O₃'s and HfO₂'s on silicon 0.9 to 2.3 eV too high. Nine of the alloy channels weren't compared, SiGe among them. The channel's gap, which the barrier for electrons subtracts, is unchecked, as are the density, the permittivity and the bonds.", "properties": {}}, "caveats": ["The potential feels no long-range field, and it sets where the ions near the interface end up, and so the interface's dipole. Melting eight pairs again in r²SCAN moved their mean barriers by up to 0.7 eV, and the standard errors leave that out.", "A stack has a gap if r²SCAN gives it over 0.3 eV at its one k-point. The others are averaged in, and the mean is unsound if they are the majority.", "By our own rule, a cell is partly crystallised if its cations' strongest Bragg peak is over half a perfect crystal's. Glassy ones have 0.15 to 0.4 of it, and some lie between.", "The hybrid's gaps of these glasses can miss those of real films by about 2 eV either way. Silica's is 9.9 eV against a measured 8.9 (Afanas'ev and Stesmans, 2000)."], "against_photoemission": "This very pair wasn't compared. In the check's Sc₂O₃ on Si, the insulator's conduction edge over the channel's valence edge is 0.33 eV below one group's measured value, and the barrier for holes is 0.51 eV above what follows from that group's gap of the insulator. This design may miss by another amount.", "this_stack": {"electron_barrier_ev": 1.254, "hole_barrier_ev": 3.265, "r2scan_gap_at_one_k_point_ev": 0.965}, "mean_of_all_stacks": {"electron_barrier_ev": 1.324, "hole_barrier_ev": 3.195, "percent_with_a_gap": 100.0}, "partly_crystallised": false, "strongest_bragg_peak_of_the_cations": 0.24, "mean_atom_of_the_channel_faces": {"bonds_to_insulator_anions": 2.062, "bonds_to_insulator_cations": 0.0, "bonds_along_the_face": 0.0, "share_with_under_four_bonds": 0.0}, "largest_force_left_ev_angstrom": 0.115, "quench_ps": 13.8, "structure_from_learned_potential": {"lattice_angstrom": [[10.88, 0.0, 0.0], [0.0, 10.88, 0.0], [0.0, 0.0, 29.94]], "sites_fractional": [["Si", 0.9798, 0.975, 0.453], ["Si", 0.269, 0.2788, 0.4493], ["Si", 0.0167, 0.503, 0.4557], ["Si", 0.2192, 0.7206, 0.4556], ["Si", 0.5318, 0.0116, 0.4608], ["Si", 0.7168, 0.2443, 0.4567], ["Si", 0.4721, 0.4895, 0.4497], ["Si", 0.7741, 0.7685, 0.4572], ["Si", 0.1233, 0.3762, 0.4049], ["Si", 0.3758, 0.1143, 0.4145], ["Si", 0.1198, 0.867, 0.4088], ["Si", 0.3667, 0.6318, 0.4072], ["Si", 0.6188, 0.3792, 0.4074], ["Si", 0.8726, 0.1323, 0.414], ["Si", 0.6292, 0.8731, 0.4113], ["Si", 0.8741, 0.6193, 0.4123], ["Si", 0.9966, 0.2465, 0.364], ["Si", 0.2489, 0.9975, 0.3658], ["Si", 0.9957, 0.7435, 0.3635], ["Si", 0.2496, 0.502, 0.3614], ["Si", 0.4948, 0.2446, 0.3647], ["Si", 0.7518, 0.0027, 0.3654], ["Si", 0.5016, 0.7527, 0.3645], ["Si", 0.7496, 0.501, 0.3642], ["Si", 0.125, 0.125, 0.318], ["Si", 0.375, 0.375, 0.318], ["Si", 0.125, 0.625, 0.318], ["Si", 0.375, 0.875, 0.318], ["Si", 0.625, 0.125, 0.318], ["Si", 0.875, 0.375, 0.318], ["Si", 0.625, 0.625, 0.318], ["Si", 0.875, 0.875, 0.318], ["Si", 0.0, 0.0, 0.2725], ["Si", 0.25, 0.25, 0.2725], ["Si", 0.0, 0.5, 0.2725], ["Si", 0.25, 0.75, 0.2725], ["Si", 0.5, 0.0, 0.2725], ["Si", 0.75, 0.25, 0.2725], ["Si", 0.5, 0.5, 0.2725], ["Si", 0.75, 0.75, 0.2725], ["Si", 0.125, 0.375, 0.2271], ["Si", 0.375, 0.125, 0.2271], ["Si", 0.125, 0.875, 0.2271], ["Si", 0.375, 0.625, 0.2271], ["Si", 0.625, 0.375, 0.2271], ["Si", 0.875, 0.125, 0.2271], ["Si", 0.625, 0.875, 0.2271], ["Si", 0.875, 0.625, 0.2271], ["Si", 0.0, 0.25, 0.1817], ["Si", 0.25, 0.0, 0.1817], ["Si", 0.0, 0.75, 0.1817], ["Si", 0.25, 0.5, 0.1817], ["Si", 0.5, 0.25, 0.1817], ["Si", 0.75, 0.0, 0.1817], ["Si", 0.5, 0.75, 0.1817], ["Si", 0.75, 0.5, 0.1817], ["Si", 0.125, 0.125, 0.1363], ["Si", 0.375, 0.375, 0.1363], ["Si", 0.125, 0.625, 0.1363], ["Si", 0.375, 0.875, 0.1363], ["Si", 0.625, 0.125, 0.1363], ["Si", 0.875, 0.375, 0.1363], ["Si", 0.625, 0.625, 0.1363], ["Si", 0.875, 0.875, 0.1363], ["Si", 0.0014, 0.0019, 0.0908], ["Si", 0.2523, 0.243, 0.0889], ["Si", 0.002, 0.5024, 0.0904], ["Si", 0.2484, 0.7516, 0.0898], ["Si", 0.5036, 0.9983, 0.0877], ["Si", 0.7508, 0.2484, 0.0899], ["Si", 0.5034, 0.502, 0.0906], ["Si", 0.7481, 0.7487, 0.0886], ["Si", 0.1259, 0.3726, 0.0456], ["Si", 0.3776, 0.1198, 0.04], ["Si", 0.1314, 0.8874, 0.0461], ["Si", 0.3813, 0.6287, 0.0445], ["Si", 0.6351, 0.3835, 0.0452], ["Si", 0.8784, 0.1255, 0.0432], ["Si", 0.6232, 0.8685, 0.0388], ["Si", 0.8847, 0.6322, 0.0437], ["Si", 0.9848, 0.2723, 0.9981], ["Si", 0.3284, 0.9998, 0.9741], ["Si", 0.9966, 0.7808, 0.0002], ["Si", 0.2727, 0.4817, 0.0049], ["Si", 0.4936, 0.274, 0.0023], ["Si", 0.7812, 0.9731, 0.999], ["Si", 0.4684, 0.7675, 0.9908], ["Si", 0.7796, 0.4888, 0.9985], ["O", 0.2101, 0.0413, 0.9467], ["O", 0.031, 0.2812, 0.8572], ["O", 0.2131, 0.5433, 0.5596], ["O", 0.3601, 0.4739, 0.682], ["O", 0.8008, 0.0071, 0.7797], ["O", 0.2907, 0.9972, 0.5388], ["O", 0.791, 0.2828, 0.8789], ["Sc", 0.3881, 0.3709, 0.6233], ["Sc", 0.6336, 0.621, 0.9037], ["O", 0.6197, 0.1463, 0.7016], ["Sc", 0.8519, 0.9255, 0.9003], ["O", 0.5235, 0.96, 0.8617], ["Sc", 0.1317, 0.3827, 0.5493], ["O", 0.2052, 0.5331, 0.7759], ["O", 0.8949, 0.6848, 0.614], ["O", 0.7293, 0.3146, 0.505], ["Sc", 0.3585, 0.5035, 0.8071], ["O", 0.9848, 0.4353, 0.503], ["O", 0.7395, 0.0199, 0.9487], ["Zr", 0.4166, 0.8135, 0.8696], ["Zr", 0.8948, 0.8709, 0.7515], ["Sc", 0.1834, 0.8492, 0.5594], ["Zr", 0.1533, 0.1163, 0.5378], ["Zr", 0.6254, 0.0083, 0.805], ["O", 0.4725, 0.891, 0.6957], ["O", 0.2724, 0.7552, 0.5049], ["O", 0.8803, 0.9337, 0.6035], ["Zr", 0.8938, 0.6363, 0.8471], ["O", 0.3747, 0.7806, 0.5857], ["O", 0.5398, 0.1997, 0.8602], ["O", 0.5154, 0.6718, 0.8487], ["O", 0.0235, 0.7573, 0.5475], ["O", 0.7263, 0.2432, 0.7949], ["O", 0.1999, 0.2632, 0.498], ["Sc", 0.634, 0.6528, 0.7942], ["Zr", 0.8424, 0.7942, 0.5594], ["Sc", 0.9345, 0.3603, 0.9069], ["Zr", 0.7046, 0.3027, 0.729], ["Sc", 0.8845, 0.1589, 0.8301], ["O", 0.4649, 0.5106, 0.5866], ["O", 0.9977, 0.0179, 0.8721], ["O", 0.9987, 0.2154, 0.5574], ["O", 0.4676, 0.6163, 0.7618], ["O", 0.4118, 0.2071, 0.6569], ["O", 0.2819, 0.5349, 0.87], ["Sc", 0.2099, 0.5602, 0.7091], ["Sc", 0.2354, 0.1344, 0.6412], ["O", 0.3022, 0.2612, 0.891], ["Sc", 0.4084, 0.7927, 0.7532], ["O", 0.0088, 0.2119, 0.7755], ["O", 0.2353, 0.5244, 0.9534], ["O", 0.7941, 0.2218, 0.6075], ["O", 0.4937, 0.3748, 0.803], ["Sc", 0.4376, 0.0812, 0.7072], ["Zr", 0.9833, 0.3874, 0.6639], ["Sc", 0.9483, 0.1103, 0.6152], ["O", 0.6825, 0.7643, 0.5989], ["O", 0.7438, 0.7209, 0.5072], ["O", 0.7429, 0.0374, 0.8626], ["O", 0.32, 0.8307, 0.8104], ["O", 0.2611, 0.3194, 0.8016], ["O", 0.7185, 0.5398, 0.846], ["O", 0.9896, 0.434, 0.5928], ["O", 0.9794, 0.7221, 0.7126], ["Zr", 0.5907, 0.091, 0.9125], ["O", 0.5879, 0.8392, 0.7815], ["Sc", 0.1405, 0.1416, 0.8973], ["O", 0.4686, 0.0905, 0.777], ["O", 0.6077, 0.3772, 0.6711], ["O", 0.2402, 0.0661, 0.8433], ["Zr", 0.3694, 0.1912, 0.826], ["O", 0.9913, 0.5336, 0.8929], ["Sc", 0.0765, 0.0964, 0.7297], ["O", 0.7262, 0.5468, 0.9532], ["Zr", 0.6336, 0.8518, 0.6564], ["Zr", 0.6195, 0.1978, 0.6328], ["Sc", 0.3183, 0.8177, 0.6515], ["O", 0.5041, 0.5441, 0.4996], ["O", 0.8907, 0.8778, 0.9779], ["O", 0.784, 0.8507, 0.6911], ["O", 0.2488, 0.0881, 0.7104], ["O", 0.534, 0.4509, 0.8955], ["O", 0.694, 0.4986, 0.7493], ["Zr", 0.364, 0.4163, 0.9137], ["Zr", 0.1457, 0.6502, 0.9047], ["O", 0.121, 0.6093, 0.4647], ["Zr", 0.082, 0.3774, 0.7925], ["O", 0.0546, 0.9395, 0.7756], ["O", 0.2815, 0.7322, 0.7088], ["O", 0.5545, 0.232, 0.9553], ["O", 0.0607, 0.207, 0.6606], ["Sc", 0.0673, 0.6095, 0.5963], ["O", 0.2409, 0.2724, 0.5904], ["O", 0.3774, 0.3766, 0.4628], ["O", 0.6232, 0.1303, 0.4651], ["O", 0.8458, 0.5136, 0.6739], ["O", 0.5273, 0.2779, 0.5829], ["O", 0.1159, 0.5276, 0.6532], ["O", 0.872, 0.881, 0.4724], ["O", 0.3831, 0.379, 0.9853], ["O", 0.0332, 0.2387, 0.9474], ["Sc", 0.8581, 0.3432, 0.5541], ["O", 0.0571, 0.0094, 0.4978], ["O", 0.5028, 0.7298, 0.9382], ["O", 0.7337, 0.4743, 0.576], ["O", 0.8238, 0.7139, 0.7842], ["O", 0.9417, 0.5013, 0.8017], ["O", 0.5933, 0.6651, 0.6704], ["O", 0.0407, 0.4391, 0.7263], ["Sc", 0.5279, 0.5236, 0.704], ["O", 0.3429, 0.8535, 0.9883], ["Zr", 0.6436, 0.3588, 0.8431], ["Sc", 0.5843, 0.4208, 0.546], ["Sc", 0.1463, 0.9023, 0.8337], ["O", 0.8819, 0.3808, 0.9806], ["O", 0.5196, 0.9552, 0.51], ["Sc", 0.8861, 0.5661, 0.7384], ["Zr", 0.972, 0.8253, 0.6554], ["O", 0.9791, 0.9792, 0.692], ["O", 0.4507, 0.0077, 0.9418], ["O", 0.0584, 0.7185, 0.9568], ["O", 0.7836, 0.7562, 0.8849], ["O", 0.5894, 0.0107, 0.618], ["O", 0.335, 0.9839, 0.6289], ["O", 0.1402, 0.781, 0.6257], ["Sc", 0.7293, 0.5859, 0.6286], ["Sc", 0.4485, 0.9556, 0.5709], ["O", 0.111, 0.0283, 0.5965], ["Sc", 0.3761, 0.6255, 0.5466], ["O", 0.2456, 0.8032, 0.8932], ["O", 0.8559, 0.2787, 0.7013], ["O", 0.0427, 0.746, 0.8527]]}, "structure_after_r2scan": {"lattice_angstrom": [[10.88, 0.0, 0.0], [0.0, 10.88, 0.0], [0.0, 0.0, 29.94]], "sites_fractional": [["Si", 0.9804, 0.9747, 0.4544], ["Si", 0.2705, 0.2807, 0.4495], ["Si", 0.0193, 0.505, 0.4561], ["Si", 0.2205, 0.7214, 0.4564], ["Si", 0.5318, 0.0144, 0.461], ["Si", 0.7169, 0.2451, 0.4572], ["Si", 0.4725, 0.4907, 0.4502], ["Si", 0.7742, 0.7698, 0.4578], ["Si", 0.1239, 0.377, 0.4054], ["Si", 0.3756, 0.1154, 0.4153], ["Si", 0.1198, 0.8678, 0.4099], ["Si", 0.3679, 0.6334, 0.4078], ["Si", 0.6197, 0.3801, 0.4081], ["Si", 0.8738, 0.1331, 0.4153], ["Si", 0.6293, 0.8748, 0.4121], ["Si", 0.8748, 0.6206, 0.4133], ["Si", 0.9972, 0.2469, 0.3641], ["Si", 0.249, 0.9976, 0.366], ["Si", 0.9966, 0.7439, 0.3638], ["Si", 0.2503, 0.5028, 0.3617], ["Si", 0.4953, 0.2455, 0.3649], ["Si", 0.7527, 0.0032, 0.3656], ["Si", 0.5026, 0.7538, 0.3645], ["Si", 0.7506, 0.5016, 0.3644], ["Si", 0.125, 0.125, 0.318], ["Si", 0.375, 0.375, 0.318], ["Si", 0.125, 0.625, 0.318], ["Si", 0.375, 0.875, 0.318], ["Si", 0.625, 0.125, 0.318], ["Si", 0.875, 0.375, 0.318], ["Si", 0.625, 0.625, 0.318], ["Si", 0.875, 0.875, 0.318], ["Si", 0.0, 0.0, 0.2725], ["Si", 0.25, 0.25, 0.2725], ["Si", 0.0, 0.5, 0.2725], ["Si", 0.25, 0.75, 0.2725], ["Si", 0.5, 0.0, 0.2725], ["Si", 0.75, 0.25, 0.2725], ["Si", 0.5, 0.5, 0.2725], ["Si", 0.75, 0.75, 0.2725], ["Si", 0.125, 0.375, 0.2271], ["Si", 0.375, 0.125, 0.2271], ["Si", 0.125, 0.875, 0.2271], ["Si", 0.375, 0.625, 0.2271], ["Si", 0.625, 0.375, 0.2271], ["Si", 0.875, 0.125, 0.2271], ["Si", 0.625, 0.875, 0.2271], ["Si", 0.875, 0.625, 0.2271], ["Si", 0.0, 0.25, 0.1817], ["Si", 0.25, 0.0, 0.1817], ["Si", 0.0, 0.75, 0.1817], ["Si", 0.25, 0.5, 0.1817], ["Si", 0.5, 0.25, 0.1817], ["Si", 0.75, 0.0, 0.1817], ["Si", 0.5, 0.75, 0.1817], ["Si", 0.75, 0.5, 0.1817], ["Si", 0.125, 0.125, 0.1363], ["Si", 0.375, 0.375, 0.1363], ["Si", 0.125, 0.625, 0.1363], ["Si", 0.375, 0.875, 0.1363], ["Si", 0.625, 0.125, 0.1363], ["Si", 0.875, 0.375, 0.1363], ["Si", 0.625, 0.625, 0.1363], ["Si", 0.875, 0.875, 0.1363], ["Si", 0.0014, 0.9991, 0.0911], ["Si", 0.2523, 0.2419, 0.0887], ["Si", 0.0016, 0.5024, 0.0907], ["Si", 0.2439, 0.756, 0.0897], ["Si", 0.5029, 0.9986, 0.0879], ["Si", 0.7502, 0.2492, 0.09], ["Si", 0.5032, 0.5016, 0.0909], ["Si", 0.7495, 0.7474, 0.0892], ["Si", 0.1253, 0.3724, 0.0458], ["Si", 0.3773, 0.1183, 0.0394], ["Si", 0.1402, 0.9014, 0.0442], ["Si", 0.3788, 0.6298, 0.0462], ["Si", 0.635, 0.3845, 0.045], ["Si", 0.8781, 0.1253, 0.0438], ["Si", 0.6245, 0.8684, 0.04], ["Si", 0.8864, 0.6336, 0.0437], ["Si", 0.9834, 0.2723, 0.9989], ["Si", 0.3281, 0.999, 0.9739], ["Si", 0.0003, 0.7858, 0.0028], ["Si", 0.2734, 0.4824, 0.0058], ["Si", 0.4928, 0.2731, 0.0037], ["Si", 0.78, 0.974, 0.9998], ["Si", 0.4699, 0.7671, 0.9933], ["Si", 0.7799, 0.4905, 0.9997], ["O", 0.211, 0.0447, 0.9461], ["O", 0.0308, 0.2875, 0.8578], ["O", 0.2182, 0.5474, 0.5621], ["O", 0.3594, 0.4833, 0.684], ["O", 0.8101, 0.0112, 0.782], ["O", 0.2911, 0.0013, 0.5406], ["O", 0.7912, 0.2888, 0.8779], ["Sc", 0.3912, 0.379, 0.6253], ["Sc", 0.637, 0.6267, 0.9049], ["O", 0.6204, 0.1498, 0.702], ["Sc", 0.8519, 0.9304, 0.9013], ["O", 0.5209, 0.9747, 0.8577], ["Sc", 0.1364, 0.3868, 0.5501], ["O", 0.2032, 0.5381, 0.777], ["O", 0.8948, 0.688, 0.6143], ["O", 0.7309, 0.3177, 0.5054], ["Sc", 0.3565, 0.5067, 0.8075], ["O", 0.9873, 0.4381, 0.5039], ["O", 0.7338, 0.0182, 0.9494], ["Zr", 0.4209, 0.8291, 0.8763], ["Zr", 0.8979, 0.874, 0.7519], ["Sc", 0.1808, 0.853, 0.5588], ["Zr", 0.1527, 0.1189, 0.5377], ["Zr", 0.6295, 0.0203, 0.8031], ["O", 0.4722, 0.8951, 0.6962], ["O", 0.273, 0.7574, 0.5061], ["O", 0.8829, 0.9379, 0.6035], ["Zr", 0.8965, 0.641, 0.848], ["O", 0.3771, 0.7866, 0.5876], ["O", 0.536, 0.211, 0.8621], ["O", 0.5247, 0.694, 0.852], ["O", 0.0231, 0.7586, 0.5484], ["O", 0.7185, 0.2384, 0.7953], ["O", 0.2023, 0.2653, 0.4988], ["Sc", 0.635, 0.6644, 0.7965], ["Zr", 0.8423, 0.7977, 0.5594], ["Sc", 0.933, 0.3654, 0.9077], ["Zr", 0.7005, 0.3066, 0.7303], ["Sc", 0.8857, 0.161, 0.8312], ["O", 0.4712, 0.5169, 0.588], ["O", 0.9931, 0.0273, 0.8728], ["O", 0.0003, 0.2193, 0.558], ["O", 0.4687, 0.625, 0.7648], ["O", 0.4115, 0.215, 0.658], ["O", 0.284, 0.5381, 0.8707], ["Sc", 0.2068, 0.5689, 0.7105], ["Sc", 0.235, 0.1416, 0.6417], ["O", 0.2992, 0.2664, 0.8912], ["Sc", 0.4095, 0.8015, 0.7555], ["O", 0.0089, 0.2139, 0.7766], ["O", 0.237, 0.527, 0.9543], ["O", 0.7961, 0.2273, 0.6088], ["O", 0.4967, 0.3836, 0.8017], ["Sc", 0.4369, 0.0855, 0.7062], ["Zr", 0.982, 0.3918, 0.665], ["Sc", 0.9489, 0.1143, 0.6153], ["O", 0.6835, 0.7692, 0.6001], ["O", 0.7435, 0.7216, 0.5081], ["O", 0.7405, 0.0422, 0.8634], ["O", 0.3256, 0.8376, 0.8135], ["O", 0.2619, 0.3228, 0.8017], ["O", 0.7189, 0.5465, 0.8467], ["O", 0.9932, 0.4372, 0.5936], ["O", 0.9792, 0.724, 0.7129], ["Zr", 0.5877, 0.0914, 0.9115], ["O", 0.5941, 0.8496, 0.7796], ["Sc", 0.1391, 0.1459, 0.8981], ["O", 0.4667, 0.0979, 0.7761], ["O", 0.6033, 0.3827, 0.6724], ["O", 0.2391, 0.0698, 0.8438], ["Zr", 0.3686, 0.1928, 0.8265], ["O", 0.9924, 0.538, 0.894], ["Sc", 0.077, 0.0986, 0.7306], ["O", 0.7295, 0.5468, 0.9535], ["Zr", 0.6336, 0.8559, 0.6576], ["Zr", 0.6213, 0.2028, 0.6333], ["Sc", 0.3175, 0.8247, 0.6525], ["O", 0.503, 0.5456, 0.5005], ["O", 0.8911, 0.8804, 0.9794], ["O", 0.7846, 0.8565, 0.692], ["O", 0.2485, 0.0923, 0.7106], ["O", 0.5344, 0.4576, 0.8954], ["O", 0.6939, 0.5036, 0.7507], ["Zr", 0.3651, 0.4192, 0.9144], ["Zr", 0.1468, 0.654, 0.9066], ["O", 0.1247, 0.6089, 0.4669], ["Zr", 0.0811, 0.3801, 0.7937], ["O", 0.0592, 0.9402, 0.7758], ["O", 0.2823, 0.74, 0.7107], ["O", 0.5477, 0.2259, 0.956], ["O", 0.0587, 0.2115, 0.6616], ["Sc", 0.0683, 0.6122, 0.5971], ["O", 0.2436, 0.2812, 0.5922], ["O", 0.3784, 0.3781, 0.464], ["O", 0.6232, 0.1328, 0.4683], ["O", 0.8443, 0.5179, 0.6745], ["O", 0.5283, 0.283, 0.584], ["O", 0.1129, 0.5347, 0.6548], ["O", 0.8713, 0.8826, 0.4742], ["O", 0.383, 0.3798, 0.9863], ["O", 0.0307, 0.2408, 0.9478], ["Sc", 0.8617, 0.3492, 0.5537], ["O", 0.0578, 0.0048, 0.5002], ["O", 0.5061, 0.7313, 0.9408], ["O", 0.7361, 0.4772, 0.5767], ["O", 0.8264, 0.7185, 0.7851], ["O", 0.941, 0.5042, 0.8025], ["O", 0.596, 0.6693, 0.6722], ["O", 0.0401, 0.4422, 0.7273], ["Sc", 0.5282, 0.5304, 0.7065], ["O", 0.346, 0.8533, 0.9891], ["Zr", 0.6418, 0.3649, 0.8436], ["Sc", 0.5867, 0.4237, 0.546], ["Sc", 0.1538, 0.9019, 0.8337], ["O", 0.8808, 0.381, 0.9818], ["O", 0.5181, 0.9558, 0.5103], ["Sc", 0.8839, 0.5685, 0.7394], ["Zr", 0.9713, 0.8277, 0.6557], ["O", 0.9825, 0.9804, 0.6926], ["O", 0.4436, 0.9946, 0.9358], ["O", 0.0613, 0.7235, 0.9586], ["O", 0.7871, 0.7606, 0.886], ["O", 0.5897, 0.0164, 0.6193], ["O", 0.3378, 0.9916, 0.6306], ["O", 0.1404, 0.7863, 0.6262], ["Sc", 0.728, 0.5899, 0.6289], ["Sc", 0.4493, 0.9601, 0.5716], ["O", 0.1134, 0.0348, 0.5976], ["Sc", 0.3801, 0.6312, 0.5479], ["O", 0.2462, 0.8074, 0.8947], ["O", 0.8529, 0.2865, 0.7034], ["O", 0.0454, 0.7501, 0.8534]]}, "definitions": "The barrier for holes is the channel's valence edge less the insulator's, and that for electrons is the insulator's conduction edge less the channel's. By our own rule, the glass's valence edge passes over one filled level for every 20 anions, which in oxides usually puts it 0.2 to 0.7 eV under the highest, and with nitrogen can put it further. Its conduction edge passes over up to as many empty levels that are spread over fewer than ten atoms.", "run_times": ["r²SCAN and HSE06 on the channel's crystal in our DFT code (8 atoms): 26 s on 16 vCPUs (Intel Xeon).", "melt, quench and vibrations of the glass with PET-MAD, 6 runs (108 atoms): 1,836 to 2,384 s each on 4 vCPUs (AMD EPYC).", "r²SCAN relaxation of the glass in our DFT code, 6 runs (108 atoms): 117 to 609 s each on 16 vCPUs (AMD EPYC, Intel Xeon).", "levels of the glass in our DFT code, once with HSE06 and twice with dielectric-dependent PBE0, 6 runs (108 atoms): 247 to 283 s each on 16 vCPUs (AMD EPYC).", "melt and quench of the insulator on the channel with PET-MAD, 10 runs (220 atoms): 997 to 1,579 s each on 16 vCPUs (AMD EPYC).", "r²SCAN relaxation of the stack in our DFT code, 10 runs (220 atoms): 108 to 362 s each on 16 vCPUs (AMD EPYC, Intel Xeon)."]}